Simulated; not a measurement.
{"formula": "SrClF", "space_group": "P4/nmm", "property": "lattice thermal conductivity", "of": {"temperature_K": 300}, "method": {"name": "the phonons' Boltzmann equation with three-phonon, four-phonon and isotope scattering, and wave-like tunnelling between branches, on forces from r²SCAN", "program": "The DFT code, phono3py 4.13 and FourPhonon 1.3, with our own scripts for the force constants", "known_error": "In our test of r²SCAN near 300 K on 44 crystals that are bonded in three dimensions, it lay typically 13% above single crystals' measured values and 50% above polycrystals', and one in ten was off by a factor of 2."}, "notes": ["The conductivity is a mean over directions, for the perfect lattice as it is at 0 K, whether or not that survives to this temperature.", "The force constants were fitted to the forces in 108 randomly displaced supercells, with Born charges found by perturbation theory with r²SCAN.", "The strongest bonds set the cubic forces' share, which says little of a loosely held atom.", "The carriers' medians are weighted by the heat that each mode carries, and that of the free path needn't be the product of the other two. These medians follow whichever modes still carry the heat, so more scattering can raise them.", "Branches are counted from the lowest at each wavevector.", "The phonons' mesh has 2,025 wavevectors, and a listed mode's share of the heat is that of all its equivalent wavevectors together. The modes nearest Γ also stand for the longer waves that the mesh misses, so their shares, and those of the lowest frequencies, depend on the mesh.", "Tunnelling between branches is in the conductivity, and is left out of the shares of the heat and of the medians.", "The grains' walls are taken to scatter every phonon. The values by axis within one grain have the bulk crystal's tunnelling.", "Wavevectors q are in the reciprocal axes of the conventional cell.", "The remaining notes are on the crystal's structure and ground state.", "The gap of a halide in r²SCAN is typically 25 to 35% too narrow, by our tests."], "structure": {"origin_choice": 2, "cell": {"a": 4.124, "c": 6.98}, "sites": [["Sr", "2c", 0.25, 0.25, 0.2002], ["Cl", "2c", 0.25, 0.25, 0.6453], ["F", "2a", 0.75, 0.25, 0]], "relaxed_in": "r²SCAN", "starting_structure": "a measured one from the Crystallography Open Database"}, "values": {"conductivity_W_per_m_K": 3.3, "conductivity_by_axis_W_per_m_K": {"a": 3.9, "b": 3.9, "c": 2.1}, "isotopically_pure_conductivity_W_per_m_K": 3.3, "conductivity_in_100_nm_grains_W_per_m_K": 2.7, "conductivity_by_axis_within_one_100_nm_grain_W_per_m_K": {"a": 3.2, "b": 3.2, "c": 1.7}, "frequency_below_which_heat_is_carried_in_100_nm_grains_cm-1": {"50%": 86, "90%": 238}, "percent_of_heat_by_the_lowest_three_branches_in_100_nm_grains": 65, "lattice_thermal_diffusivity_mm2_per_s": 1.7, "isochoric_heat_capacity_MJ_per_m3_K": 1.95, "heat_carriers": {"median_free_path_nm": 8.7, "median_speed_km_per_s": 2.3, "median_lifetime_ps": 3.9, "percent_of_heat_capacity_that_carries_half_the_heat": 3.9}, "frequency_below_which_heat_is_carried_cm-1": {"50%": 76, "90%": 224}, "percent_of_heat_by_frequency_cm-1": {"0 to 50": 31, "50 to 100": 36, "100 to 150": 15, "150 to 200": 7, "200 to 250": 4, "250 to 300": 5, "over 300": 2}, "percent_of_heat_by_branch": {"1": 22, "2": 23, "3": 26, "4": 5, "5": 3, "6": 1, "7 to 18": 21}, "modes_that_carry_the_most_heat": [{"branch": 3, "at": "q = (1/15, 0, 0)", "equivalent_wavevectors": 4, "frequency_cm-1": 26, "speed_km_per_s": 4.8, "lifetime_ps": 47, "percent_of_heat": 4.5}, {"branch": 2, "at": "q = (1/15, 1/15, 0)", "equivalent_wavevectors": 4, "frequency_cm-1": 22, "speed_km_per_s": 2.9, "lifetime_ps": 81, "percent_of_heat": 2.3}, {"branch": 3, "at": "q = (1/15, 0, 1/9)", "equivalent_wavevectors": 8, "frequency_cm-1": 36, "speed_km_per_s": 4.7, "lifetime_ps": 13, "percent_of_heat": 1.9}, {"branch": 1, "at": "q = (1/15, 0, 1/9)", "equivalent_wavevectors": 8, "frequency_cm-1": 17, "speed_km_per_s": 2.3, "lifetime_ps": 46, "percent_of_heat": 1.7}, {"branch": 1, "at": "q = (1/15, 0, 0)", "equivalent_wavevectors": 4, "frequency_cm-1": 15, "speed_km_per_s": 2.8, "lifetime_ps": 48, "percent_of_heat": 1.5}, {"branch": 3, "at": "q = (0, 0, 1/9)", "equivalent_wavevectors": 2, "frequency_cm-1": 23, "speed_km_per_s": 4.3, "lifetime_ps": 33, "percent_of_heat": 1.3}, {"branch": 2, "at": "q = (1/15, 1/15, 1/9)", "equivalent_wavevectors": 8, "frequency_cm-1": 26, "speed_km_per_s": 2.8, "lifetime_ps": 24, "percent_of_heat": 1.2}, {"branch": 3, "at": "q = (2/15, 1/15, 1/9)", "equivalent_wavevectors": 16, "frequency_cm-1": 62, "speed_km_per_s": 4.4, "lifetime_ps": 5.1, "percent_of_heat": 1.0}], "heat_capacity_weighted_anharmonic_linewidth_percent_of_frequency": 2.3, "cubic_forces_at_classical_thermal_displacements_percent_of_harmonic": 18, "four_phonon_percent_of_heat_carrying_phonons_scattering": 10, "tunnelling_percent_of_conductivity": 5}, "ground_state": {"method": "r²SCAN", "program": "dft", "energy_above_hull_meV_per_atom": 0, "magnetic_order": "none"}, "notes_on_the_results": {"notes": ["The conductivity would be 12% higher without four-phonon scattering, and 2% lower in the relaxation-time approximation.", "Our own correction for the longest sound waves, which phono3py's mesh samples poorly, gives 7% of the conductivity.", "Tunnelling isn't calculated again for the mean values without four-phonon scattering, with one isotope of each element and in grains, but is held at 0.15 W/(m K).", "By the fitted force constants, the lowest optical mode at Γ is 107 cm⁻¹, moving the atoms mostly perpendicular to c, with 89% of its kinetic energy on Sr; and the lowest mode of the waves that double the cell, at Z, is 49 cm⁻¹, moving the atoms mostly perpendicular to c, with 76% of its kinetic energy on Sr and 15% on F.", "A separate calculation of its harmonic spectrum, by frozen waves, found no imaginary mode at its own wavevectors."]}, "run_times": {"this_property": ["Drawing of randomly displaced supercells: 1 s on 4 vCPUs (AMD EPYC).", "r²SCAN single point, 112 runs: from 6 s (18 atoms, 12 k-points) to 23 s (30 atoms, 12 k-points) on 4 vCPUs (AMD EPYC), summing to 25 min.", "r²SCAN DFPT permittivity and Born charges with their ground state (6 atoms, 72 k-points, further k-points of its own for the field's response): 10 s on 4 vCPUs (AMD EPYC).", "phono3py and FourPhonon, phonon Boltzmann transport with three-phonon scattering and randomly sampled four-phonon processes, after a fit of force constants to given forces (6 atoms, 2,025 three-phonon q-points): 5.2 min on 16 vCPUs (Intel Xeon).", "Together these used 3.0 vCPU-hours."]}}